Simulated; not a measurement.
{"formula": "La7CoCl12", "space_group": "R-3", "property": "orbital make-up of the electronic states", "method": {"name": "r²SCAN+rVV10, with Löwdin's projections of the states", "program": "our DFT code", "known_error": "In our tests on 61 crystals, our DFT code and VASP agreed within 0.05 eV on a centre and 1 point on a share nine times in ten, but another choice of orbitals often changes a share by 10 to 60% of itself, and typically moves a centre by 0.1 eV, or by 0.3 for an early metal's d and 0.7 for a metal's p."}, "notes": ["Our DFT code projects the states on free atoms' orbitals, made orthogonal by Löwdin's method, and our own script averages over energy, so counts and shares are approximate.", "A shell's centre is the mean energy of the middle 80% of its filled states, over all its element's atoms, and its marks are the means around their 10% and 90% points. Its count includes its share of the bonds, so a formally empty shell has one too.", "Energies are from the valence-band top, and states are counted down to −12 eV, or −17 for La 5d and Cl 3p. A shell may have gaps between its marks, so its centre is a mean and needn't be a level. Weight in a distant band can pull a mark far out, and the centre too.", "The shares of the highest filled and the lowest empty state are means over any states that are degenerate with them. Those within 0.3 eV can differ, since a flatter band nearby can outweigh that state.", "The rest of the states lies in shells that aren't named, such as most elements' outer s, or in no orbital, as between the atoms. Most metals' empty p shells aren't projected on, so their neighbours' counts and shares take in part of that weight.", "The d shell of La is wide enough to take in part of the neighbours' states, so its weight in the filled states can be too high.", "The f shell of La is empty in the free atom, so its count is mixed in from other states, and its weight in the filled states depends much on the projection.", "r²SCAN puts the empty f levels of La too low, so their share of the lowest empty states can be too high."], "caution": "The crystal's structure or ground state is in some doubt; see the notes after the results.", "structure": {"cell": {"a": 14.703, "c": 10.62}, "sites": [["La", "3a", 0, 0, 0], ["La", "18f", 0.0333, 0.1675, 0.3525], ["Co", "3b", 0, 0, 0.5], ["Cl", "18f", 0.0214, 0.5771, 0.1561], ["Cl", "18f", 0.0361, 0.1656, 0.8356]], "relaxed_in": "r²SCAN+rVV10", "starting_structure": "a calculated one from the Alexandria database"}, "values": {"filled_shells": {"La 5d": {"electrons_per_atom": 1.8, "centre_eV": -3.1, "lower_mark_eV": -6.6, "upper_mark_eV": -0.1}, "La 4f": {"electrons_per_atom": 0.2, "centre_eV": -3.09, "lower_mark_eV": -6.0, "upper_mark_eV": -0.1}, "Co 3d": {"electrons_per_atom": 7.7, "centre_eV": -1.88, "lower_mark_eV": -2.1, "upper_mark_eV": -1.7}, "Cl 3p": {"electrons_per_atom": 5.4, "centre_eV": -5.93, "lower_mark_eV": -6.6, "upper_mark_eV": -5.3}}, "shares_within_0.3_eV_of_the_valence_band_top_percent": {"La 5d": 74, "La 4f": 6, "Cl 3p": 4, "the rest": 15}, "shares_within_0.3_eV_of_the_conduction_band_bottom_percent": {"La 4f": 70, "La 5d": 23, "Cl 3p": 3, "Co 3d": 2, "the rest": 3}, "shares_of_the_highest_filled_state_percent": {"La 5d": 72, "La 4f": 8, "Cl 3p": 5, "the rest": 16}, "shares_of_the_lowest_empty_state_percent": {"La 4f": 64, "La 5d": 27, "Cl 3p": 4, "Co 3d": 1, "the rest": 4}}, "ground_state": {"method": "r²SCAN+rVV10", "program": "our DFT code", "energy_above_hull_meV_per_atom": 109, "magnetic_order": "none"}, "notes_on_the_results": {"notes": ["The remaining notes are on the crystal's structure and ground state.", "In r²SCAN+rVV10, a gap as narrow as this crystal's is often half the real one, or less."]}, "run_times": {"this_property": ["Our DFT code, r²SCAN+rVV10 single point with density of states (20 atoms, 4×4×4 k-mesh, 7×7×7 k-mesh for the density of states): 2.6 min on 16 vCPUs (Intel Xeon)."]}}